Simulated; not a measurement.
{"material": "amorphous SiO₂/largely crystalline HfO₂ with an oxide layer of 75% Lu and 25% Dy", "family": "dipole layers between amorphous silica and largely crystalline hafnia", "design": {"dopant": "Dy", "codopant": "Lu", "share": 75}, "added_cations_1e14_per_cm2": {"Dy": 1.81, "Lu": 5.44}, "method": "Learned potentials made this structure. NEP89 quenched the two films, and PET-MAD relaxed them, and then, with every mass set to 25 u, melted the middle of the stack at 5000 K, held it at 3200 K for 4.5 ps, cooled it to 1400 K in 9 ps and then to 100 K, and relaxed it. r²SCAN in our DFT code at 500 eV (PAW, Γ point, dipole correction) then relaxed it for up to 12 steps, towards 0.12 eV/Å. Atoms tagged 0 stayed where the potentials put them, and those tagged 2 moved as one body. The undoped stacks' and crystalline oxides' values were calculated beforehand in our DFT code, with the same PAW files. A threshold shift is the vacuum step of a blank, which is the same stack with a layer of HfO₂, less this stack's. The learned potential is poor for open 4f shells, so it melted Y in place of Dy, and only the DFT relaxation tells the two apart. There Dy is trivalent, with its 4f electrons held in the core, so their levels are left out of the gap.", "check_against_measurements": "This method missed its check: for six elements, differences between mean shifts were 0.32 V off, where 0.25 was allowed and predicting no change gives 0.44. That supports a large change's direction, and not its size. The other quantities are unchecked. Measured with Dy alone, in other stacks: about −0.25 V from a 1 nm cap, of which an unknown share reached the interface (Van Elshocht et al., Journal of Vacuum Science and Technology B 27, 209, 2009). No measured shift was compared for Lu.", "limits": "There is no silicon channel, gate metal or fixed charge, and the layer was put at the interface by hand. The potentials have no explicit long-range electrostatics. PET-MAD's energies favour large dipoles more than r²SCAN's do, so it probably exaggerates differences between layers. The slab's free faces can set its gap. The melt's height is fixed by an assumed volume for each oxide, which the added thickness mostly repeats.", "note": "This is one small glass. Its step scatters from glass to glass by 0.6 to 1.2 V, depending on the layer, so only the mean of many is a prediction. A state's shares are as our DFT code divides it among the atoms, and another division would give other shares.", "caution": "Some of these results are doubtful; see the notes after them.", "zero_of_the_shifts": "The blank only adds HfO₂ to HfO₂, which should shift nothing, yet its vacuum step lies 0.26 ± 0.05 V from that of the stack with no layer, for an unknown cause. So the zero of these shifts is unsure by about that much, and those from the blank were mostly more negative than the measured ones.", "threshold_shift_of_all_cells_V": {"mean": -0.384, "standard_error": 0.072, "cells": 127, "mean_from_the_stack_with_no_layer": -0.117}, "r2SCAN": {"vacuum_step_hafnia_less_silica_eV": -1.912, "slab_gap_eV": 3.839, "highest_filled_state_shares": {"O": 0.93, "Si": 0.01, "Hf": 0.02, "Dy": 0.01, "Lu": 0.04}, "lowest_empty_state_shares": {"O": 0.48, "Si": 0.0, "Hf": 0.51, "Dy": 0.0, "Lu": 0.0}, "threshold_shift_V": -0.032, "largest_force_left_eV_per_angstrom": 0.349, "dopants": {"Dy": {"effective_coordination_number": 5.31, "oxygen_bond_angstrom": 2.265, "share_of_its_oxygens_on_Si": 0.27, "share_of_its_oxygens_on_Hf": 0.73}, "Lu": {"effective_coordination_number": 5.21, "oxygen_bond_angstrom": 2.208, "share_of_its_oxygens_on_Si": 0.5, "share_of_its_oxygens_on_Hf": 0.62}}, "Si_O_Si_bridges": 41, "oxygens_on_one_Si": 15, "O_O_bonds": 0}, "structure_from_the_learned_potentials": {"cell_angstrom": [10.5, 10.5, 29.0], "elements": "O O O O O Si Si O Si Si Si Si O O O O O O Si O O O Si O Si Si O Si Si O O O O O O Si O O O O Si O O O O Si Si Si O O O Si Si Si O O O O O O O Si O O O Si O O Si Si O O Hf Hf O Hf Hf O Hf O O O O O Hf O O O O Hf O O Hf Hf Hf Hf Hf O Hf O O Hf Hf O O O O O O O O Hf O O Hf O Hf O O O O O Hf O O Hf O O O O O Hf O O O O Hf O Hf O O O Hf O Dy O Lu O O O Lu Lu O O O O Lu O Dy O O Lu Lu O", "tags": "11100010101011010011110001001100010111001110101101010011110111000111000021212112221112111112212111112221211122222222222121111112212221112112122211111111111111111111", "positions_angstrom": [[7.514, 0.675, 9.916], [1.279, 8.187, 9.751], [3.557, 5.294, 17.922], [3.056, 2.138, 5.231], [9.836, 2.84, 7.524], [6.588, 8.017, 8.481], [8.665, 7.538, 15.913], [6.633, 6.939, 7.277], [2.806, 8.244, 9.284], [5.746, 5.693, 6.789], [4.899, 5.445, 13.216], [9.728, 3.36, 5.97], [9.484, 9.39, 10.276], [6.618, 0.282, 13.458], [7.892, 8.933, 8.326], [4.09, 9.919, 13.665], [4.562, 0.267, 6.399], [6.863, 2.815, 7.464], [5.239, 7.665, 11.085], [0.288, 10.057, 18.342], [6.982, 2.432, 12.014], [6.361, 7.406, 9.943], [1.737, 2.535, 6.065], [1.404, 1.349, 7.141], [3.181, 6.99, 6.644], [0.348, 5.424, 10.075], [0.522, 5.616, 8.473], [4.098, 9.515, 7.265], [0.093, 1.106, 13.537], [2.026, 7.613, 15.169], [2.936, 9.624, 8.417], [5.341, 8.984, 8.154], [10.031, 4.957, 6.095], [10.127, 1.749, 12.114], [1.696, 6.51, 6.243], [0.41, 2.576, 10.955], [3.81, 8.186, 10.546], [1.493, 7.564, 18.583], [3.284, 7.019, 8.279], [5.412, 4.876, 8.15], [5.343, 10.184, 12.659], [0.55, 1.671, 9.637], [3.644, 4.476, 12.798], [1.871, 3.975, 6.834], [5.086, 6.28, 11.851], [6.883, 3.196, 5.869], [0.287, 3.952, 14.542], [2.16, 4.451, 12.165], [3.531, 8.483, 6.142], [1.102, 4.732, 13.362], [0.426, 2.668, 5.109], [10.467, 8.173, 10.709], [5.512, 3.273, 8.264], [0.095, 1.511, 8.097], [10.196, 3.986, 10.519], [7.644, 6.228, 15.835], [1.777, 5.462, 10.923], [6.362, 4.713, 13.435], [6.562, 4.777, 5.74], [5.203, 0.619, 11.328], [0.641, 2.336, 14.5], [8.558, 10.148, 9.17], [9.449, 0.382, 7.999], [4.343, 6.039, 6.064], [8.344, 2.953, 5.262], [6.405, 1.611, 10.763], [5.661, 2.663, 9.742], [9.853, 6.639, 10.515], [0.892, 5.282, 6.935], [4.426, 1.811, 6.022], [4.299, 2.592, 7.445], [5.72, 2.302, 5.174], [7.413, 1.906, 23.461], [0.224, 1.061, 19.694], [2.16, 0.762, 23.88], [0.383, 6.316, 19.876], [3.913, 1.912, 23.46], [7.389, 5.072, 18.304], [8.939, 8.951, 18.569], [2.157, 6.016, 23.888], [0.41, 3.166, 21.882], [9.16, 8.455, 23.83], [2.964, 2.816, 19.395], [9.526, 0.108, 14.222], [4.064, 1.326, 19.973], [5.665, 0.762, 23.884], [0.576, 5.051, 18.348], [4.098, 0.279, 18.267], [7.051, 7.943, 18.801], [7.597, 10.221, 15.086], [8.621, 9.119, 16.516], [0.408, 5.691, 22.073], [3.908, 7.166, 23.458], [2.334, 9.467, 18.273], [9.161, 9.823, 22.351], [7.313, 1.088, 19.948], [7.513, 6.267, 19.847], [6.002, 3.668, 15.923], [6.536, 2.638, 14.034], [9.26, 7.516, 19.985], [9.158, 6.014, 23.891], [0.41, 1.908, 23.461], [5.662, 9.827, 22.355], [5.661, 10.283, 20.313], [5.66, 6.018, 23.887], [9.216, 4.211, 14.31], [2.653, 9.864, 16.324], [2.166, 0.143, 20.101], [7.413, 0.44, 22.063], [5.66, 3.204, 23.835], [9.161, 3.2, 23.843], [2.16, 9.829, 22.352], [2.157, 8.457, 23.824], [0.409, 8.417, 21.871], [7.411, 7.163, 23.46], [0.409, 0.444, 22.065], [9.16, 4.573, 22.368], [7.42, 3.163, 21.882], [5.656, 8.458, 23.83], [5.569, 5.737, 20.225], [3.911, 8.418, 21.872], [9.961, 6.995, 14.983], [2.201, 3.571, 17.761], [0.59, 2.364, 18.22], [5.802, 2.171, 19.155], [5.605, 9.235, 18.113], [0.903, 4.403, 15.979], [7.415, 8.412, 21.874], [3.909, 5.69, 22.075], [5.094, 7.726, 16.889], [3.914, 0.444, 22.068], [5.66, 4.578, 22.366], [2.162, 3.203, 23.835], [7.513, 1.68, 15.545], [9.213, 4.978, 20.231], [9.128, 10.256, 20.27], [0.408, 7.165, 23.457], [4.67, 6.314, 14.551], [3.781, 6.373, 19.6], [9.159, 0.757, 23.881], [9.494, 7.179, 17.402], [7.412, 5.69, 22.074], [2.157, 4.576, 22.364], [3.912, 3.166, 21.878], [9.225, 3.85, 18.228], [0.318, 8.253, 12.243], [0.525, 8.758, 14.143], [5.811, 10.153, 16.23], [2.18, 5.53, 20.409], [4.792, 1.926, 14.44], [2.933, 1.011, 14.865], [0.928, 6.501, 16.6], [3.907, 8.319, 19.073], [5.815, 8.707, 12.159], [7.418, 10.463, 18.337], [8.95, 2.206, 19.599], [4.01, 8.312, 15.17], [1.43, 0.191, 13.526], [5.74, 5.582, 16.712], [7.907, 8.183, 14.426], [1.873, 2.947, 11.586], [8.144, 5.955, 13.811], [5.415, 1.853, 16.793], [3.226, 2.405, 16.563]]}, "structure_after_r2SCAN": {"cell_angstrom": [10.5, 10.5, 29.0], "elements": "O O O O O Si Si O Si Si Si Si O O O O O O Si O O O Si O Si Si O Si Si O O O O O O Si O O O O Si O O O O Si Si Si O O O Si Si Si O O O O O O O Si O O O Si O O Si Si O O Hf Hf O Hf Hf O Hf O O O O O Hf O O O O Hf O O Hf Hf Hf Hf Hf O Hf O O Hf Hf O O O O O O O O Hf O O Hf O Hf O O O O O Hf O O Hf O O O O O Hf O O O O Hf O Hf O O O Hf O Dy O Lu O O O Lu Lu O O O O Lu O Dy O O Lu Lu O", "tags": "11100010101011010011110001001100010111001110101101010011110111000111000021212112221112111112212111112221211122222222222121111112212221112112122211111111111111111111", "positions_angstrom": [[7.526, 0.681, 9.854], [1.22, 8.169, 9.609], [3.616, 5.498, 17.514], [3.056, 2.138, 5.231], [9.836, 2.84, 7.524], [6.588, 8.017, 8.481], [8.863, 7.638, 15.887], [6.633, 6.939, 7.277], [2.77, 8.247, 9.25], [5.746, 5.693, 6.789], [4.808, 5.529, 13.185], [9.728, 3.36, 5.97], [9.47, 9.407, 10.29], [6.82, 0.122, 13.309], [7.892, 8.933, 8.326], [4.22, 9.977, 13.609], [4.562, 0.267, 6.399], [6.863, 2.815, 7.464], [5.147, 7.639, 11.022], [0.454, 10.362, 18.199], [7.115, 2.409, 11.916], [6.296, 7.352, 9.913], [1.737, 2.535, 6.065], [1.404, 1.349, 7.141], [3.181, 6.99, 6.644], [0.318, 5.473, 10.07], [0.522, 5.616, 8.473], [4.098, 9.515, 7.265], [0.098, 1.214, 13.482], [2.383, 7.651, 14.98], [2.936, 9.624, 8.417], [5.341, 8.984, 8.154], [10.031, 4.957, 6.095], [10.093, 1.777, 12.041], [1.696, 6.51, 6.243], [0.41, 2.629, 10.927], [3.743, 8.251, 10.534], [1.81, 7.865, 18.232], [3.284, 7.019, 8.279], [5.412, 4.876, 8.15], [5.475, 10.139, 12.583], [0.596, 1.714, 9.621], [3.411, 4.674, 13.064], [1.871, 3.975, 6.834], [4.831, 6.261, 11.752], [6.883, 3.196, 5.869], [-0.113, 4.089, 14.408], [2.012, 4.574, 12.23], [3.531, 8.483, 6.142], [0.828, 4.842, 13.308], [0.426, 2.668, 5.109], [10.494, 8.209, 10.668], [5.512, 3.273, 8.264], [0.095, 1.511, 8.097], [10.18, 4.025, 10.484], [7.901, 6.273, 15.838], [1.733, 5.552, 10.943], [6.231, 4.725, 13.19], [6.562, 4.777, 5.74], [5.277, 0.593, 11.284], [0.268, 2.505, 14.471], [8.567, 10.144, 9.157], [9.449, 0.382, 7.999], [4.343, 6.039, 6.064], [8.344, 2.953, 5.262], [6.449, 1.602, 10.704], [5.659, 2.666, 9.742], [9.83, 6.692, 10.532], [0.892, 5.282, 6.935], [4.426, 1.811, 6.022], [4.299, 2.592, 7.445], [5.72, 2.302, 5.174], [7.613, 2.505, 23.262], [0.393, 1.46, 19.463], [2.36, 1.361, 23.682], [0.578, 6.686, 19.605], [4.113, 2.511, 23.262], [7.54, 5.303, 18.237], [9.108, 9.318, 18.467], [2.358, 6.615, 23.69], [0.61, 3.764, 21.683], [9.36, 9.054, 23.631], [3.088, 3.176, 19.234], [9.686, 0.039, 14.119], [4.251, 1.708, 19.745], [5.865, 1.361, 23.685], [0.919, 5.288, 18.199], [4.281, 0.661, 18.032], [7.266, 8.313, 18.656], [7.766, 10.267, 14.978], [8.807, 9.226, 16.448], [0.608, 6.29, 21.875], [4.108, 7.765, 23.26], [2.481, 9.841, 18.085], [9.361, 10.422, 22.153], [7.512, 1.57, 19.684], [7.701, 6.623, 19.651], [6.278, 3.827, 15.782], [6.819, 2.818, 13.877], [9.484, 7.946, 19.876], [9.358, 6.613, 23.692], [0.61, 2.508, 23.263], [5.862, 10.426, 22.157], [5.86, 10.74, 20.103], [5.86, 6.617, 23.689], [8.835, 4.311, 13.992], [2.802, 10.043, 16.133], [2.339, 0.583, 19.894], [7.613, 1.04, 21.864], [5.86, 3.803, 23.637], [9.361, 3.799, 23.645], [2.36, 10.428, 22.153], [2.357, 9.056, 23.625], [0.61, 9.016, 21.672], [7.611, 7.762, 23.262], [0.61, 1.043, 21.867], [9.36, 5.172, 22.17], [7.62, 3.762, 21.684], [5.857, 9.057, 23.631], [5.671, 6.24, 19.865], [4.111, 9.017, 21.673], [10.189, 7.396, 14.932], [2.395, 3.779, 17.564], [0.758, 2.621, 17.932], [5.947, 2.582, 18.909], [5.748, 9.529, 18.103], [0.32, 4.646, 15.873], [7.615, 9.012, 21.675], [4.109, 6.289, 21.876], [5.05, 7.748, 17.168], [4.114, 1.043, 21.869], [5.86, 5.177, 22.167], [2.362, 3.802, 23.637], [7.67, 1.726, 15.381], [9.448, 5.417, 20.007], [9.271, 10.729, 20.06], [0.609, 7.764, 23.259], [5.038, 6.501, 14.484], [3.913, 6.844, 19.046], [9.359, 1.356, 23.683], [9.694, 7.238, 17.401], [7.612, 6.289, 21.876], [2.358, 5.175, 22.166], [4.112, 3.765, 21.68], [9.476, 4.303, 17.885], [0.534, 8.364, 12.139], [0.954, 8.918, 14.0], [5.914, 10.104, 16.113], [2.427, 6.087, 20.167], [5.098, 2.01, 14.304], [3.191, 1.172, 14.679], [1.148, 6.657, 16.391], [4.006, 8.871, 19.084], [5.817, 8.611, 12.112], [7.54, 10.856, 18.116], [9.142, 2.652, 19.319], [4.309, 8.46, 15.218], [1.559, 0.516, 13.454], [5.938, 5.636, 16.736], [7.86, 8.212, 14.47], [1.832, 3.055, 11.64], [7.795, 6.192, 13.724], [5.654, 1.985, 16.576], [3.377, 2.631, 16.305]]}, "notes_on_the_results": {"known_limit": "Where our DFT code holds a lanthanide's 4f shell in the core, it uses pslibrary's PAW files with an added f projector. That projector was set by agreement with VASP, so a repeat in VASP isn't wholly independent. "}, "run_times": ["melt and quench of 2 cells with the learned potential PET-MAD, 64 runs (164 atoms): 2,667 to 5,602 s each on 4 vCPUs (AMD EPYC, Intel Xeon).", "r²SCAN relaxation in our DFT code, 127 runs (164 atoms): 112 to 2,844 s each on 16 vCPUs (AMD EPYC, Intel Xeon).", "HSE06 single point in our DFT code, 4 runs (164 atoms): 563 to 2,771 s each on 16 vCPUs (AMD EPYC, Intel Xeon)."]}